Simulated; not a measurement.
{"formula": "Ag2GaAlO4", "space_group": "I-4", "property": "Seebeck coefficient against doping and temperature", "of": {"carriers": "electrons"}, "method": {"name": "Boltzmann equation at a constant relaxation time, on HSE06's bands with spin–orbit coupling, as our own script fitted them to its levels and r²SCAN's", "program": "The DFT code and BoltzTraP2 26.3.1", "known_error": "In our tests on 16 doped crystals with gaps under 1 eV in r²SCAN, it missed 66 measured coefficients by 20 μV/K in the median, and nine in ten by under 70."}, "notes": ["BoltzTraP2 interpolated the bands from 246 k-points that symmetry leaves distinct, and misses further points near the edges by about 1 meV.", "Each mass is that of one parabolic band with as many electrons and the same conductivity or Seebeck coefficient.", "The values without an axis are for grains of all orientations side by side.", "While one sign of carrier conducts, the coefficient depends on how the relaxation time changes with energy, and not on its length. The second set of values has scattering in proportion to the density of states, which in doped crystals missed measurements by more, nearly always falling short, and sometimes had the wrong sign.", "The highest power factor is sought among the dopings of 10¹⁷ to 10²¹ per cm³ that give the coefficient the carriers' own sign, and leave the Fermi level within 0.5 eV of the gap.", "Doping only moves the Fermi level in the static crystal's bands, which is crude at 10²¹ per cm³. Phonon drag and polarons are left out, and whether the crystal can be so doped or so heated isn't calculated.", "The remaining notes are on the crystal's structure and ground state.", "r²SCAN puts Cu's and Ag's filled d levels too high, so such a compound's gap is typically 0.8 to 1.5 eV too narrow, and can close."], "caution": "Some of these results are doubtful; see the notes after them.", "values": {"net_doping_per_cm3": [1e+18, 1e+19, 1e+20, 1e+21], "seebeck_coefficient_microvolt_per_K": {"300 K": [-352, -168, -47, null], "600 K": [-442, -248, -90, null], "900 K": [-495, -300, -126, null]}, "seebeck_coefficient_with_scattering_by_density_of_states_microvolt_per_K": {"300 K": [-302, -128, -27, null], "600 K": [-393, -203, -57, null], "900 K": [-445, -251, -85, null]}, "seebeck_coefficient_by_axis_microvolt_per_K": {"a": {"300 K": [-352, -168, -47, null], "600 K": [-442, -249, -90, null], "900 K": [-496, -300, -126, null]}, "c": {"300 K": [-351, -167, -46, null], "600 K": [-441, -248, -89, null], "900 K": [-494, -299, -126, null]}}, "conductivity_over_relaxation_time_1e18_per_ohm_m_s": {"300 K": [0.083, 0.83, 7.7, null], "600 K": [0.081, 0.81, 7.6, null], "900 K": [0.079, 0.78, 7.5, null]}, "conductivity_over_relaxation_time_by_axis_1e18_per_ohm_m_s": {"a": {"300 K": [0.085, 0.84, 7.9, null], "600 K": [0.083, 0.82, 7.8, null], "900 K": [0.08, 0.8, 7.6, null]}, "c": {"300 K": [0.081, 0.8, 7.4, null], "600 K": [0.078, 0.78, 7.3, null], "900 K": [0.076, 0.75, 7.1, null]}}, "fermi_level_above_the_conduction_band_bottom_eV": {"300 K": [-0.04, 0.04, 0.23, null], "600 K": [-0.13, 0.0, 0.21, null], "900 K": [-0.25, -0.06, 0.2, null]}, "conductivity_mass_in_electron_masses": {"300 K": [0.34, 0.34, 0.36, null], "600 K": [0.35, 0.35, 0.37, null], "900 K": [0.36, 0.36, 0.38, null]}, "seebeck_mass_in_electron_masses": {"300 K": [0.33, 0.33, 0.34, null], "600 K": [0.33, 0.34, 0.34, null], "900 K": [0.34, 0.34, 0.35, null]}, "highest_power_factor_over_relaxation_time_1e10_W_per_m_K2_s": {"300 K": 2.4, "600 K": 6.6, "900 K": 12}, "doping_at_that_power_factor_per_cm3": {"300 K": 2e+19, "600 K": 5e+19, "900 K": 9e+19}, "seebeck_coefficient_at_that_power_factor_microvolt_per_K": {"300 K": -133, "600 K": -134, "900 K": -133}, "gap_of_these_bands_eV": 1.95}, "structure": {"cell": {"a": 5.042, "c": 8.234}, "sites": [["Ag", "2a", 0, 0, 0], ["Ag", "2c", 0, 0.5, 0.25], ["Ga", "2b", 0, 0, 0.5], ["Al", "2d", 0, 0.5, 0.75], ["O", "8g", 0.1529, 0.2563, 0.6285]], "relaxed_in": "r²SCAN", "starting_structure": "a calculated one from the Alexandria database"}, "ground_state": {"method": "r²SCAN", "program": "dft", "energy_above_hull_meV_per_atom": 90, "magnetic_order": "none"}, "notes_on_the_results": {"notes": ["The bands are r²SCAN's, corrected by a fit to HSE06's own levels at 46 k-points. Near the edges the fit misses a point that is left out of it by about 2 meV, on average.", "The bands have a gap of 1.95 eV, against a gap of 0.80 eV in r²SCAN with spin–orbit coupling.", "Within 0.3 eV of their bottom, the conduction bands have minima at Γ (one valley).", "A null Seebeck coefficient at one doping is where the Fermi level would lie over 0.5 eV beyond the gap, which wasn't calculated."]}, "run_times": {"this_property": ["r²SCAN+SOC single point with band energies, 6 runs (8 atoms, 6×6×6 k-mesh): from 5 s (bands at 21 k-points) to 23 s (bands at 185 k-points) on 16 vCPUs, summing to 81 s.", "Gaussian-process model of a hybrid's correction to the bands, 3 runs: 2 s each on 4 vCPUs (AMD EPYC), summing to 6 s.", "HSE06+SOC single point with band energies, 2 runs (8 atoms, 4×4×4 k-mesh, light settings): 37 s (bands at 18 k-points) and 91 s (bands at 14 k-points) on 16 vCPUs.", "BoltzTraP2, band interpolation and Boltzmann transport (8 atoms, 12 bands, 246 irreducible k-points): 13 s on 4 vCPUs (AMD EPYC).", "BoltzTraP2, band interpolation and search for valleys (8 atoms, 12 bands, 246 irreducible k-points): 5 s on 4 vCPUs (AMD EPYC).", "Together these used 57 vCPU-minutes."]}}